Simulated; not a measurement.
{"formula": "Ba4Se3Cl", "space_group": "I4/mmm", "property": "optical response and colour of a metal", "method": {"name": "r²SCAN+rVV10", "program": "dft", "known_error": "In our tests on 21 metals, its reflectance near 633 nm missed the measured one by 4 percentage points in the median, but by 19 to 28 in copper, TiN and AuAl₂, and in an earlier test by 38 in VN."}, "notes": ["The spectrum is that of independent particles, without local fields or spin–orbit coupling. The free electrons' damping isn't calculated, but taken as 0.1 eV. The transitions between bands are smeared by 0.1 eV, and their lifetimes, which would smooth peaks and dips, are left out.", "A reflectance is a flat surface's at normal incidence, and the colour is that of its mirror reflection in daylight. They and ε are means over polarisations. The film is free-standing and has that mean ε, and the sunlight is AM1.5G. The sphere is far smaller than the wavelength, and a value for a range is a mean over photon energy.", "The lowest plasmon is taken as the first energy at which ε₁ rises through zero with an ε₂ under 2, or under 5 if that zero is sharp. The strongest peak of energy loss can lie far higher."], "structure": {"cell": {"a": 6.525, "c": 13.056}, "sites": [["Ba", "4c", 0, 0.5, 0], ["Ba", "4e", 0, 0, 0.2467], ["Se", "2a", 0, 0, 0], ["Se", "4d", 0, 0.5, 0.25], ["Cl", "2b", 0, 0, 0.5]], "relaxed_in": "r²SCAN+rVV10", "starting_structure": "a calculated one from the Alexandria database"}, "values": {"unscreened_plasma_energy_of_free_electrons_eV": 2.89, "least_unscreened_plasma_energy_over_polarisations_eV": 2.72, "polarisation_of_plasmon_and_onset": "none, as they are those of the mean ε", "lowest_plasmon_eV": 1.42, "interband_onset_eV": null, "width_of_clear_window_above_plasmon_eV": 1.89, "reflectance_percent": {"450 nm": 12, "550 nm": 8, "633 nm": 5, "650 nm": 4}, "permittivity_at_633_nm": {"ε1": 2.4, "ε2": 0.14}, "interband_ε2": {"0.5 eV": 1.9, "0.75 eV": 0.47, "1 eV": 0.23, "1.25 eV": 0.1, "1.5 eV": 0.05, "2 eV": 0.02, "3 eV": 0.09, "5 eV": 3.1}, "colour_CIELAB": {"L*": 34, "a*": -3, "b*": -13, "C*": 14}, "sunlight_absorbed_by_an_opaque_piece_percent": 69, "daylight_through_a_10_nm_film_percent": 97, "width_of_hyperbolic_range_eV": 0.0, "absorption_of_a_small_sphere_in_water_um2_per_um3": {"400 to 700 nm": 0.62, "700 to 1350 nm": 25}, "mean_interband_ε2_from_800_to_2500_nm": 0.37}, "ground_state": {"method": "r²SCAN+rVV10", "program": "dft", "energy_above_hull_meV_per_atom": 7, "magnetic_order": "none"}, "notes_on_the_results": {"notes": ["The free electrons' plasma energy is 2.89 eV (3.0 across c and 2.7 along c). With the transitions between bands, the lowest plasmon lies at 1.42 eV, where the mean ε₁ rises through zero and ε₂, with the free electrons' part, is 0.35. By axis, the lowest plasmons are: 1.41 eV across c and 1.42 eV along c.", "Up to 8 eV, the mean ε₂ of the transitions between bands has a local peak of 6.0 at 6.6 eV. It is already over 1 at 0.3 eV, the lowest energy that is looked at, so no onset is given. But it falls under 1 higher up. Counting only energies below 5 eV, it stays there longest from 0.60 eV, and that stretch ends at 3.30 eV. It stays under 1 from the plasmon up to 3.30 eV, which is a clear window of 1.89 eV.", "Between 0.5 and 5 eV, a small sphere of it in water absorbs with its most prominent peak at 1.07 eV, where its cross-section for each volume is 129 μm² per μm³ and ε is −3.5 + 0.85i. The sphere's plasmon needs ε₁ near −3.5 and a small ε₂.", "From 7.35 eV to 7.67 eV, ε₁ is negative for one polarisation and positive for another. But to count as hyperbolic it has to be larger in size than ε₂ in both, and no such range is 0.05 eV wide. Within that stretch it comes nearest at 7.56 eV, where ε is 0.57 + 5.2i across c and −0.39 + 4.5i along c."]}, "run_times": {"this_property": ["r²SCAN+rVV10 single point with independent-particle optics (8 atoms, 245 k-points, 144 bands, k·p interpolation between the k-points): 88 s on 4 vCPUs (Intel Xeon)."]}}